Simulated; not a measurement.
{"property": "hyperfine couplings of a paramagnetic defect, as ESR and ENDOR would see them", "host": "SiGe, ordered as zinc blende (the real alloy is random)", "formula": "SiGe", "defect": "Y on a site of Si", "symbol": "Y_Si", "charge": 0, "spin_S": "1/2", "method": "Every coupling is calculated by DFT, and not measured, in the plane-wave PAW program VASP 6.6.1 (a patched build), with the tensors as in Szász, Hornos, Marsman and Gali (Phys. Rev. B 88, 075202). Each is under its method's name: the screened hybrid HSE06; DD-PBE0, an unscreened hybrid with a share of 1/ε∞ = 0.081 of exact exchange (with ε∞ from HSE06 in our DFT code); the meta-GGA r²SCAN; or the GGA PBEsol. With less exact exchange a trapped carrier tends to spread further. The cell has 216 sites, on r²SCAN's lattice from our DFT code, with the Γ point alone, a cutoff of 400 eV and the PAW files Ge_GW, Si_GW and Y_sv. The starting structure and the spin came from an earlier search over sites, shapes and spins, in r²SCAN and HSE06 in our DFT code. HSE06 relaxed it at that spin, aiming at forces under 0.05 eV/Å. Each method was then made self-consistent at that one structure and spin, from HSE06's orbitals. To show the one k-point's error, which is probably smaller in the hybrids, PBEsol was also run on a 2×2×2 Monkhorst–Pack mesh. It leaves out the frozen core's polarisation at Ge, Si and Y. No quadrupole coupling is given for Ge, as the field gradient there depends too much on the PAW file or on spin–orbit coupling. The calculation is scalar-relativistic, with no spin–orbit coupling, and so has no g shift and no orbital term. It has no vibrations either. Nuclear spins, moments and abundances are from EasySpin's table, after Stone (IAEA INDC(NDS)-0658 and 0650).", "lab_check": "For nuclei other than transition-metal guests' own, the method passed its check against 73 measured couplings of 45 centres: HSE06's median error in a coupling's size was 7%, with 65 within 30%. DD-PBE0's was 7%, r²SCAN's 10% and PBEsol's 19%. HSE06's median error in 16 measured quadrupole couplings' sizes was 8%, and 58 of 71 centres had the point group of their source's model. Signs weren't checked, and many of the measured values were read from abstracts or from others' tables. Another 8 measured centres have no finished calculation.", "known_error": "In tests in HSE06 on a few centres, the largest coupling of the atom with the most spin changed by up to 7% in a cell twice as large (5 centres, in SiC, AlN, Si₃N₄ and HfO₂), by up to 3% with a higher cutoff and finer grids (9 centres), and by under 1% when relaxed further (10). In the first two of those tests, weaker couplings changed by up to 11% and 6%. All of those were at the Γ point. For five more centres in smaller cells of InGaZnO₄, In₂O₃ and ZnO, three of them at a mean-value point, the higher cutoff and finer grids changed none by over 4%. In narrower gaps the spin reaches further, and the errors are larger: for Se⁺ in Si, in PBEsol, 512 sites on a mesh changed the nearest Si's coupling by about 20%, and a weaker one by over a factor of two. Each PAW file was tested on a few small radicals or free ions, against all-electron X2C in PySCF in the same functional, with the coupling's operator by our own code. Each isotope below has VASP's error in a for the worst test with s-like spin, and for the worst with pure p or d spin, whose a comes from polarisation alone, where there was such a test. Those errors are percentages of the all-electron HSE06 value, and a positive one lies on the side away from zero. With p or d spin, much of r²SCAN's and PBEsol's difference from HSE06 in a is this error in the core's treatment, so b and the atoms' spins compare the functionals more fairly. The field gradients weren't tested in that way. Quadrupole couplings of B, Zn, Ga, Ge and In may be somewhat off. Searching 47 defects again, with three times the random moves, found a state that was over 0.1 eV lower at 5 of their 154 stable charges (3%), all in oxides.", "definitions": "Couplings are for H = S·A·I, with the state's whole spin S, and include the sign of the isotope's magnetic moment. The isotropic part a is the contact term. The axial part b is half of the dipolar principal value of largest size, so an axial tensor has a + 2b along its axis and a − b across it. At g = 2, 28.0 MHz splits a line by 1 mT. Vzz is the electric field gradient's principal value of largest size, and η is |Vxx − Vyy|/|Vzz|. In the methods other than HSE06, b and Vzz are from the principal values whose axes lie nearest to HSE06's. An atom's spin is the net spin, in electrons, of all the space that is nearer to it than to any other atom, so a vacancy's is shared among its neighbours. The parts by angular momentum are those within its PAW sphere, which misses much of a diffuse orbital and can take in some of a neighbour's. Places are in Å from the defect's middle. They and the axes are in the Cartesian frame of the primitive cell below. A small v is a vacancy.", "notes": ["In PBEsol the largest coupling of the atom with the most spin differs between the one k-point and the mesh by 44% of the larger, so the other methods' values may be rough too."], "structure_in_HSE06": {"in_words": "One Y lies 0.70 Å from a 4-fold site of Si, with 4 Ge at 2.73 to 2.82 Å and 1 Si at 3.33 Å. One Ge lies between the sites, with 3 Si at 2.37 to 2.39 Å and 1 Y at 2.82 Å. A 4-fold site of Ge is empty, 1.78 Å from the Y and 1.05 Å from the Ge. Those two atoms are 2.82 Å apart. A host's atom between the sites, with an empty site beside it, has sometimes just swung aside, with its bonds whole.", "atoms_as_element_x_y_z_spin": ["Y 0.80 1.04 0.80 0.08", "Ge -0.69 -0.84 -0.69 0.39", "Si 1.36 -1.66 -1.56 0.02", "Si -1.56 -1.66 1.36 0.02", "Si -1.55 1.22 -1.55 0.01", "Ge 2.80 2.65 -0.13 0.02", "Ge -0.13 2.65 2.80 0.02", "Ge 2.60 -0.17 2.60 0.00", "Ge -0.09 -3.03 -2.93 0.02", "Ge -2.93 -3.03 -0.09 0.02", "Ge -2.94 -0.20 -2.94 0.02"]}, "spin_on_all_atoms_by_element": {"HSE06": {"Ge": 0.67, "Si": 0.24, "Y": 0.08}, "DD-PBE0": {"Ge": 0.62, "Si": 0.31, "Y": 0.08}, "r²SCAN": {"Ge": 0.65, "Si": 0.27, "Y": 0.08}, "PBEsol": {"Ge": 0.56, "Si": 0.38, "Y": 0.06}, "PBEsol on the mesh": {"Ge": 0.61, "Si": 0.3, "Y": 0.08}}, "isotopes": {"⁷³Ge": {"I": "9/2", "γ/2π_MHz/T": -1.49, "Q_barn": -0.19, "natural_abundance_percent": 7.73, "tests_on_radicals": {"with s-like spin": {"all_electron_a_in_HSE06_MHz": -209, "VASP's_error_percent": {"HSE06": 1, "r²SCAN": -2, "PBEsol": 1}}, "with pure p spin": {"all_electron_a_in_HSE06_MHz": -60.2, "VASP's_error_percent": {"HSE06": -3, "r²SCAN": -14, "PBEsol": 0}}, "VASP's_error_in_b_in_HSE06_percent": 1}}, "⁸⁹Y": {"I": "1/2", "γ/2π_MHz/T": -2.095, "natural_abundance_percent": 100.0, "tests_on_radicals": {"with pure d spin": "none", "with s-like spin": {"all_electron_a_in_HSE06_MHz": -782, "VASP's_error_percent": {"HSE06": 3, "r²SCAN": 4, "PBEsol": 3}}, "VASP's_error_in_b_in_HSE06_percent": 8}}, "²⁹Si": {"I": "1/2", "γ/2π_MHz/T": -8.465, "natural_abundance_percent": 4.6832, "tests_on_radicals": {"with s-like spin": {"all_electron_a_in_HSE06_MHz": -416, "VASP's_error_percent": {"HSE06": 1, "r²SCAN": -5, "PBEsol": 2}}, "with pure p spin": {"all_electron_a_in_HSE06_MHz": -145, "VASP's_error_percent": {"HSE06": 3, "r²SCAN": -15, "PBEsol": 8}}, "VASP's_error_in_b_in_HSE06_percent": -1}}}, "about_the_shells": "No symmetry was imposed on the runs. The approximate point group has those of the crystal's operations that keep the nearby atoms within 0.07 Å (0.2 Å in a flexible network, if its bonds match), and the main spins and their couplings within 15%, in HSE06 or on a mesh if one was run. Spins and tensors are averaged over it, since the supercell and its k-point often have less symmetry than the defect. Where they split like nuclei by more than that, the group found is too low. A shell is the nuclei of one element that lie about as far from the defect's middle and whose principal values match within about 5% of the largest, by symmetry or by chance. Its values are their mean, and its place, neighbours and axis are those of one of them. Only the defect's own atoms, those with the most spin and the most strongly coupled are given, and none that lies nearly as close to the defect's image in the next cell. The values are for one frozen structure, whose spin can be gathered on fewer atoms than ESR finds. A real centre that hops or tunnels between like distortions shows their average, and one on another of the host's sites may differ.", "shells": [{"nucleus": "⁷³Ge", "count": 1, "role": "the defect's own and the one with the most spin in HSE06", "caution": "Some of these results are doubtful; see the notes after them.", "place_Å": "-0.69 -0.84 -0.69", "neighbours": "3 Si at 2.37 to 2.39 Å and 1 Y at 2.82 Å", "spin_on_each_atom": {"HSE06": 0.387, "DD-PBE0": 0.28, "r²SCAN": 0.326, "PBEsol": 0.155, "PBEsol on the mesh": 0.285}, "spin_in_its_sphere_in_HSE06": {"s": 0.037, "p": 0.195, "d": -0.001}, "isotropic_a_MHz": {"HSE06": -118, "DD-PBE0": -82.4, "r²SCAN": -98.0, "PBEsol": -46.1, "PBEsol on the mesh": -80.9}, "axial_b_MHz": {"HSE06": -19.9, "DD-PBE0": -14.4, "r²SCAN": -17.0, "PBEsol": -7.95, "PBEsol on the mesh": -14.9}, "principal_values_in_HSE06_MHz": [-158, -98.5, -98.5], "axis_of_b_in_HSE06": "0.58 0.57 0.58", "notes_on_the_results": {"caution": ["Between the one k-point and the mesh, PBEsol differs by over a third in this shell's largest hyperfine coupling, so every method is rough there."]}}, {"nucleus": "⁸⁹Y", "count": 1, "role": "the defect's own", "caution": "Some of these results are doubtful; see the notes after them.", "place_Å": "0.80 1.04 0.80", "from_the_nearest_atom_with_the_most_spin_Å": 2.82, "neighbours": "4 Ge at 2.73 to 2.82 Å and 1 Si at 3.33 Å", "spin_on_each_atom": {"HSE06": 0.084, "DD-PBE0": 0.076, "r²SCAN": 0.08, "PBEsol": 0.06, "PBEsol on the mesh": 0.082}, "spin_in_its_sphere_in_HSE06": {"s": 0.001, "p": 0.039, "d": 0.054, "f": 0.001}, "isotropic_a_MHz": {"HSE06": -4.02, "DD-PBE0": -1.75, "r²SCAN": -8.39, "PBEsol": -2.47, "PBEsol on the mesh": -2.54}, "axial_b_MHz": {"HSE06": -6.14, "DD-PBE0": -4.57, "r²SCAN": -5.27, "PBEsol": -2.45, "PBEsol on the mesh": -5.38}, "principal_values_in_HSE06_MHz": [-16.3, 2.78, 1.44], "axis_of_b_in_HSE06": "0.49 0.71 0.49", "notes_on_the_results": {"caution": ["Between the one k-point and the mesh, PBEsol differs by over a third in this shell's largest hyperfine coupling, so every method is rough there."]}}, {"nucleus": "²⁹Si", "count": 3, "caution": "Some of these results are doubtful; see the notes after them.", "place_Å": "-4.31 1.20 -4.31", "from_the_nearest_atom_with_the_most_spin_Å": 5.5, "neighbours": "4 Ge at 2.39 to 2.40 Å", "spin_on_each_atom": {"HSE06": 0.03, "DD-PBE0": 0.026, "r²SCAN": 0.029, "PBEsol": 0.018, "PBEsol on the mesh": 0.026}, "spin_in_its_sphere_in_HSE06": {"s": 0.003, "p": 0.012}, "isotropic_a_MHz": {"HSE06": -25.2, "DD-PBE0": -20.8, "r²SCAN": -25.4, "PBEsol": -15.4, "PBEsol on the mesh": -25.2}, "axial_b_MHz": {"HSE06": -3.96, "DD-PBE0": -3.32, "r²SCAN": -3.64, "PBEsol": -2.19, "PBEsol on the mesh": -3.22}, "principal_values_in_HSE06_MHz": [-33.1, -21.4, -21.0], "axis_of_b_in_HSE06": "0.61 -0.49 0.61", "notes_on_the_results": {"caution": ["Between the one k-point and the mesh, PBEsol differs by over a third in this shell's largest hyperfine coupling, so every method is rough there."]}}, {"nucleus": "²⁹Si", "count": 2, "place_Å": "1.36 -1.66 -1.56", "from_the_nearest_atom_with_the_most_spin_Å": 2.37, "neighbours": "4 Ge at 2.37 to 2.42 Å", "spin_on_each_atom": {"HSE06": 0.018, "DD-PBE0": 0.019, "r²SCAN": 0.015, "PBEsol": 0.016, "PBEsol on the mesh": 0.021}, "spin_in_its_sphere_in_HSE06": {"s": 0.002, "d": 0.003}, "isotropic_a_MHz": {"HSE06": -17.0, "DD-PBE0": -23.0, "r²SCAN": -24.9, "PBEsol": -24.3, "PBEsol on the mesh": -14.4}, "axial_b_MHz": {"HSE06": -2.46, "DD-PBE0": -2.26, "r²SCAN": -2.3, "PBEsol": -1.66, "PBEsol on the mesh": -2.05}, "principal_values_in_HSE06_MHz": [-21.9, -15.4, -13.7], "axis_of_b_in_HSE06": "0.86 0.36 0.36"}, {"nucleus": "²⁹Si", "count": 1, "place_Å": "-1.55 1.22 -1.55", "from_the_nearest_atom_with_the_most_spin_Å": 2.39, "neighbours": "4 Ge at 2.39 to 2.42 Å and 1 Y at 3.33 Å", "spin_on_each_atom": {"HSE06": 0.014, "DD-PBE0": 0.017, "r²SCAN": 0.011, "PBEsol": 0.015, "PBEsol on the mesh": 0.02}, "spin_in_its_sphere_in_HSE06": {"s": 0.001, "p": -0.002, "d": 0.004}, "isotropic_a_MHz": {"HSE06": -11.7, "DD-PBE0": -16.0, "r²SCAN": -17.1, "PBEsol": -16.5, "PBEsol on the mesh": -11.2}, "axial_b_MHz": {"HSE06": -2.07, "DD-PBE0": -1.91, "r²SCAN": -1.95, "PBEsol": -1.43, "PBEsol on the mesh": -1.77}, "principal_values_in_HSE06_MHz": [-15.9, -10.7, -8.64], "axis_of_b_in_HSE06": "0.40 0.82 0.40"}, {"nucleus": "⁷³Ge", "count": 1, "caution": "Some of these results are doubtful; see the notes after them.", "place_Å": "-2.94 -0.20 -2.94", "from_the_nearest_atom_with_the_most_spin_Å": 3.24, "neighbours": "4 Si at 2.40 to 2.42 Å", "spin_on_each_atom": {"HSE06": 0.024, "DD-PBE0": 0.02, "r²SCAN": 0.019, "PBEsol": 0.015, "PBEsol on the mesh": 0.023}, "spin_in_its_sphere_in_HSE06": {"s": 0.003, "p": 0.005, "d": 0.004}, "isotropic_a_MHz": {"HSE06": -12.4, "DD-PBE0": -9.41, "r²SCAN": -11.1, "PBEsol": -5.73, "PBEsol on the mesh": -11.3}, "axial_b_MHz": {"HSE06": -1.02, "DD-PBE0": -0.83, "r²SCAN": -0.95, "PBEsol": -0.55, "PBEsol on the mesh": -0.83}, "principal_values_in_HSE06_MHz": [-14.4, -11.6, -11.1], "axis_of_b_in_HSE06": "0.59 0.55 0.59", "notes_on_the_results": {"caution": ["Between the one k-point and the mesh, PBEsol differs by over a third in this shell's largest hyperfine coupling, so every method is rough there."]}}, {"nucleus": "⁷³Ge", "count": 2, "caution": "Some of these results are doubtful; see the notes after them.", "place_Å": "-2.93 -3.03 -0.09", "from_the_nearest_atom_with_the_most_spin_Å": 3.19, "neighbours": "4 Si at 2.39 to 2.42 Å", "spin_on_each_atom": {"HSE06": 0.022, "DD-PBE0": 0.019, "r²SCAN": 0.017, "PBEsol": 0.013, "PBEsol on the mesh": 0.022}, "spin_in_its_sphere_in_HSE06": {"s": 0.003, "p": 0.005, "d": 0.005}, "isotropic_a_MHz": {"HSE06": -10.9, "DD-PBE0": -6.94, "r²SCAN": -9.01, "PBEsol": -3.0, "PBEsol on the mesh": -9.99}, "axial_b_MHz": {"HSE06": -0.98, "DD-PBE0": -0.78, "r²SCAN": -0.9, "PBEsol": -0.5, "PBEsol on the mesh": -0.78}, "principal_values_in_HSE06_MHz": [-12.8, -10.2, -9.64], "axis_of_b_in_HSE06": "0.61 0.61 0.51", "notes_on_the_results": {"caution": ["Between the one k-point and the mesh, PBEsol differs by over a third in this shell's largest hyperfine coupling, so every method is rough there."]}}, {"nucleus": "²⁹Si", "count": 2, "place_Å": "4.10 1.22 -1.51", "from_the_nearest_atom_with_the_most_spin_Å": 5.28, "neighbours": "4 Ge at 2.38 to 2.41 Å", "spin_on_each_atom": {"HSE06": 0.005, "DD-PBE0": 0.007, "r²SCAN": 0.006, "PBEsol": 0.008, "PBEsol on the mesh": 0.008}, "spin_in_its_sphere_in_HSE06": {"s": 0.001, "p": 0.001, "d": 0.001}, "isotropic_a_MHz": {"HSE06": -4.9, "DD-PBE0": -5.5, "r²SCAN": -6.11, "PBEsol": -4.99, "PBEsol on the mesh": -4.33}, "axial_b_MHz": {"HSE06": -0.52, "DD-PBE0": -0.65, "r²SCAN": -0.64, "PBEsol": -0.65, "PBEsol on the mesh": -0.72}, "principal_values_in_HSE06_MHz": [-5.94, -4.52, -4.23], "axis_of_b_in_HSE06": "0.96 0.13 0.26"}], "agreement_between_methods": {"about": "Each is against HSE06. The overlap is 1 − Σ|s − s′|/Σ(|s| + |s′|) over all atoms, and is 1 where their spins are the same. The counts and the mean are over the shells above that have a principal value of 5 MHz or more in HSE06, and the mean is of the changes' sizes, in the principal value whose axis lies nearest to that of HSE06's largest.", "DD-PBE0": {"overlap_of_the_atoms'_spins": 0.86, "shells_with_the_same_sign_of_a": "8 of 8", "same_strongest_shell": true, "mean_change_in_the_largest_principal_value_percent": 25}, "r²SCAN": {"overlap_of_the_atoms'_spins": 0.9, "shells_with_the_same_sign_of_a": "8 of 8", "same_strongest_shell": true, "mean_change_in_the_largest_principal_value_percent": 19}, "PBEsol": {"overlap_of_the_atoms'_spins": 0.66, "shells_with_the_same_sign_of_a": "8 of 8", "same_strongest_shell": true, "mean_change_in_the_largest_principal_value_percent": 41}}, "host_crystal": {"space_group": "F-43m", "primitive_cell_Å": ["2.7734 -2.7734 0.0000", "-2.7734 0.0000 -2.7734", "2.7734 2.7734 0.0000"], "supercell_matrix": [[3, 6, 3], [3, 0, 3], [3, 0, -3]], "nearest_image_Å": 16.6}, "run_times": ["a rough start in PBEsol or PBEsol+U, an HSE06 relaxation, and the couplings in HSE06 and then in the three other methods, and in PBEsol on a mesh, in VASP (216 atoms): 11,091 s on 32 vCPUs (Intel Xeon)."]}